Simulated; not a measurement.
{"formula": "TiPdCu2", "space_group": "Pmmn", "property": "Bader charges", "method": {"name": "r²SCAN, with Bader's analysis of the density", "program": "our DFT code", "known_error": "In our tests on over 100 crystals, our DFT code's and VASP's mean charges of an element differed by 0.01 e in the median, and by about 0.3 e at most, in perchlorates, where our DFT code's match a calculation with all the electrons."}, "notes": ["A Bader charge is not an oxidation state: in a salt it's usually smaller, and in an alloy it also counts how the atoms share the space.", "Our own script averages the atoms' charges, and gives any maximum of the density on a bond between two like atoms of a non-metal or metalloid to those atoms.", "Electrons between the atoms, as in an electride, count as an atom's unless the density has a maximum there."], "structure": {"origin_choice": 2, "cell": {"a": 4.426, "b": 5.201, "c": 4.658}, "sites": [["Ti", "2a", 0.25, 0.25, 0.1482], ["Pd", "2b", 0.25, 0.75, 0.1552], ["Cu", "4e", 0.25, 0.5028, 0.6467]], "relaxed_in": "r²SCAN", "starting_structure": "a calculated one from the Alexandria database"}, "values": {"mean_charges_e": {"Ti": 1.49, "Pd": -0.92, "Cu": -0.29}, "mean_basin_volumes_Å3": {"Ti": 9.6, "Pd": 17.7, "Cu": 13.1}}, "ground_state": {"method": "r²SCAN", "program": "our DFT code", "energy_above_hull_meV_per_atom": 33, "magnetic_order": "none"}, "run_times": {"this_property": ["Our DFT code, r²SCAN single point with Bader charges (8 atoms, 784 k-points): 35 s on 4 vCPUs (AMD EPYC)."]}}